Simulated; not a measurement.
{"formula": "Nb14RhPd", "space_group": "Cmmm", "property": "electric field gradients and quadrupole couplings", "method": {"name": "r²SCAN", "program": "dft", "known_error": "In our tests on 74 crystals, 83 quadrupole couplings of various elements lay typically 10% from the measured ones, and within 25% four times in five, though small ones can be far off."}, "caution": "Some of these results are doubtful; see the notes after them.", "structure": {"cell": {"a": 6.6, "b": 9.347, "c": 9.075}, "sites": [["Nb", "2a", 0, 0, 0], ["Nb", "2b", 0.5, 0, 0], ["Nb", "4e", 0.25, 0.25, 0], ["Nb", "4f", 0.25, 0.25, 0.5], ["Nb", "8n", 0, 0.249, 0.2553], ["Nb", "8o", 0.2542, 0, 0.2547], ["Rh", "2c", 0.5, 0, 0.5], ["Pd", "2d", 0, 0, 0.5]], "relaxed_in": "r²SCAN", "starting_structure": "a calculated one from the Alexandria database"}, "values": {"sites": null}, "ground_state": {"method": "r²SCAN", "program": "dft", "energy_above_hull_meV_per_atom": 28, "magnetic_order": "none"}, "notes_on_the_results": {"notes": ["The gradients are for atoms at rest. Vzz is the tensor's principal value of largest size, in 10²¹ V/m², and η its asymmetry. C_Q is the size of eQVzz/h, for ⁹³Nb, which has spin 9/2 and Q = −320 mb (Stone, IAEA, INDC(NDS)-0833, 2021). A site's number counts its element's sites in the structure's order. None is given as a value, since a gradient at Nb didn't settle.", "At Nb1, Vzz = +1.19 along a and η = 0.00, so ⁹³Nb has C_Q = 9.20 MHz and its highest NQR line at 1.53 MHz. A coarser mesh of k-points changes it by 25%.", "The gradient at Nb2 didn't settle, since its Vzz of about −0.42 changes by 0.33 on a coarser mesh of k-points.", "At Nb3, Vzz = −1.14 towards a neighbouring Nb and η = 0.04, so ⁹³Nb has C_Q = 8.79 MHz and its highest NQR line at 1.46 MHz. A coarser mesh of k-points changes it by 12%.", "At Nb4, Vzz = −1.38 at 54° to its shortest bond (to Nb) and η = 0.20, so ⁹³Nb has C_Q = 10.7 MHz and its highest NQR line at 1.77 MHz. A coarser mesh of k-points changes it by 8%.", "At Nb5, Vzz = −4.41 along a and η = 0.91, so ⁹³Nb has C_Q = 34.1 MHz and its highest NQR line at 5.29 MHz.", "At Nb6, Vzz = −1.07 at 31° to its shortest bond (to Rh) and η = 0.39, so ⁹³Nb has C_Q = 8.28 MHz and its highest NQR line at 1.36 MHz. A coarser mesh of k-points changes it by 21%.", "By Löwdin's projections, Nb1's d orbitals hold 4.32 electrons, and dxy + dx²−y² − (dxz + dyz)/2 − dz² is −0.02, with z along the axis of Vzz; Nb4's d orbitals hold 4.25 electrons, and dxy + dx²−y² − (dxz + dyz)/2 − dz² is −0.01, with z along the axis of Vzz; Nb5's d orbitals hold 4.40 electrons, and dxy + dx²−y² − (dxz + dyz)/2 − dz² is −0.01, with z along the axis of Vzz. These counts move charge from anions to cations, so they compare only between sites with like neighbours, and to about 0.03 electron. A positive imbalance makes Vzz more positive, but uneven p orbitals, which aren't counted, often outweigh it.", "Vzz at other sites: Rh +8.81, Pd +7.62.", "At another element's site that isn't called unsure, a coarser mesh of k-points may change the gradient by up to a quarter, or by 0.04 × 10²¹ V/m² where it is small."]}, "run_times": {"this_property": ["r²SCAN single point with electric field gradients, 2 runs (16 atoms): 15 s (360 k-points) and 41 s (847 k-points) on 16 vCPUs.", "r²SCAN single point (16 atoms, 800 k-points): 47 s on 16 vCPUs (AMD EPYC).", "Together these used 27 vCPU-minutes."]}}